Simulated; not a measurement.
{"formula": "Fe3RhPt2", "space_group": "P4/mmm", "property": "relaxed structure and formation energy", "method": {"name": "r²SCAN", "program": "our DFT code", "known_error": "On magnetic metals in our tests, it missed measured formation enthalpies by 0.08 eV per atom and volumes by 2% on average. Its competing phases and elements may have used any of our builds. Put on one zero, their energies agreed within 0.13 meV per atom in nine of ten, but about one magnetic run in fifty ended in another state."}, "notes": ["A learned potential took the relaxation's first steps, and DFT finished it. No distortion of lower symmetry was looked for, except any that an order of spins or orbitals brings, so the crystal may be unstable against one.", "The values with spin–orbit coupling rest on a further run, with no atom moved and the spins started along c. All the others leave it out. In our tests on six compounds, our DFT code and VASP differed by 0.01 eV per atom on average in the coupling's effect on the formation energy.", "The hull is built from a list of measured and predicted phases of these elements, in the same method. Most of those were relaxed by a learned potential and then loosely by DFT, which in a few left the potential's cell as it was.", "In our tests the cohesive energies of 22 transition metals missed by 0.4 eV per atom on average, and a compound carries its elements' errors in proportion.", "The states at the Fermi level are averaged over about 0.1 eV.", "A label such as Fe1 counts that element's sites, in the structure's order.", "The formation energy is relative to ferromagnetic bcc Fe, fcc Rh and fcc Pt.", "Our list of phases has no other structure of this formula, so none was compared.", "r²SCAN puts the magnetic metals Cr, Fe and Co too low in energy beside many of their compounds, so one that has been made can seem unstable, most of all where that element is among its competing phases. In our tests, the formation energies of CoSb, Co₂P, Zr₂Co, HfCo₂, FeGe, FeSi and Cr₃Si lay about 0.1 to 0.2 eV per atom above measured ones, but those of Pt's alloys with Cr or Fe (CrPt₃, FePt, FePt₃ and Fe₃Pt) lay about as far below.", "r²SCAN can give a metal moments that are too large, or that the real one lacks, and can choose the wrong order."], "structure": {"cell": {"a": 2.78, "c": 10.607}, "sites": [["Fe", "1a", 0, 0, 0], ["Fe", "2g", 0, 0, 0.341], ["Rh", "1d", 0.5, 0.5, 0.5], ["Pt", "2h", 0.5, 0.5, 0.1689]], "relaxed_in": "r²SCAN", "before_relaxation": {"source": "a calculated one from the Alexandria database", "space_group": "P4/mmm", "cell": {"a": 2.74, "c": 10.997}, "sites": [["Fe", "1a", 0, 0, 0], ["Fe", "2g", 0, 0, 0.3383], ["Rh", "1d", 0.5, 0.5, 0.5], ["Pt", "2h", 0.5, 0.5, 0.168]]}}, "values": {"formation_energy_eV_per_atom": -0.275, "energy_above_hull_meV_per_atom": 31, "cohesive_energy_eV_per_atom": 5.41, "band_gap_eV": 0.0, "states_at_fermi_level_per_eV_per_atom": 0.55, "unenhanced_sommerfeld_coefficient_mJ_per_K2_per_mol_of_atoms": 1.29, "density_g_per_cm3": 13.38, "volume_Å3_per_atom": 13.66, "magnetic_order": "antiferromagnetic", "kind_of_order_is_decided_in_this_method": true, "net_moment_μB_per_formula_unit": 0.0, "formation_energy_with_spin_orbit_eV_per_atom": -0.264, "band_gap_with_spin_orbit_eV": 0.0, "states_at_fermi_level_with_spin_orbit_per_eV_per_atom": 0.56, "dimensions_of_bonding": 3, "is_polar": false, "nearest_neighbours_Å": {"Fe–Rh": 2.59, "Fe–Pt": 2.66}, "neighbours": {"Fe1": "8 Pt at 2.66 Å and 4 Fe at 2.78 Å [cuboctahedron]", "Fe2": "4 Rh at 2.59 Å, 4 Pt at 2.68 Å and 4 Fe at 2.78 Å [cuboctahedron]", "Rh": "8 Fe at 2.59 Å and 4 Rh at 2.78 Å [cuboctahedron]", "Pt": "8 Fe (4 at 2.66 and 4 at 2.68 Å) and 4 Pt at 2.78 Å [cuboctahedron]"}, "shortest_distances_of_other_pairs_Å": {"Rh–Pt": 3.51}, "lowest_mixture_of_other_formulas": [{"formula": "FePt", "space_group": "P4/mmm", "share_of_atoms": 0.667, "formation_energy_eV_per_atom": -0.341, "structure_is_from": "the Materials Project"}, {"formula": "FeRh", "space_group": "Pm-3m", "share_of_atoms": 0.333, "formation_energy_eV_per_atom": -0.235, "structure_is_from": "the Materials Project"}], "energy_above_that_mixture_meV_per_atom": 31}, "notes_on_the_results": {"notes": ["Against the structure on which the magnetic orders were first compared, the lowest one's relaxation shifts atoms by up to 0.05 Å."]}, "run_times": {"relaxation_and_ground_state": ["The learned potential PET-OMat, first guess at the structure, which DFT may not use (6 atoms): 8 s on 4 vCPUs (AMD EPYC).", "Our DFT code, r²SCAN single point, 17 runs: from 7 s (6 atoms, 512 k-points, light settings) to 40 s (12 atoms, 256 k-points, spin-polarised, light settings) on 4 vCPUs (AMD EPYC), summing to 6.2 min.", "Our DFT code, r²SCAN single point, 3 runs (spin-polarised): from 12 s (12 atoms, 675 k-points) to 25 s (24 atoms, 196 k-points, light settings) on 16 vCPUs (AMD EPYC), summing to 56 s.", "Our DFT code, r²SCAN relaxation, 5 runs (spin-polarised): from 10 s (6 atoms, 484 k-points, 6 steps) to 30 s (12 atoms, 576 k-points, 4 steps) on 16 vCPUs (AMD EPYC), summing to 87 s.", "Our DFT code, r²SCAN single point, 2 runs (12 atoms, 256 k-points, spin-polarised, light settings): 44 to 73 s each on 4 vCPUs (AMD EPYC).", "Our DFT code, r²SCAN single point with band energies (12 atoms, 675 k-points, bands at 157 k-points, spin-polarised): 21 s on 16 vCPUs (AMD EPYC).", "Our DFT code, r²SCAN single point with density of states (12 atoms, 144 k-points, 1,152-point k-mesh for the density of states, spin-polarised): 18 s on 16 vCPUs (AMD EPYC).", "Our DFT code, r²SCAN+SOC single point with density of states (12 atoms, 144 k-points, 1,152-point k-mesh for the density of states): 47 s on 16 vCPUs (AMD EPYC).", "Together these used 94 vCPU-minutes."]}}